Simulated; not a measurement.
{"formula": "Na2BaPu2O7", "space_group": "I4/mmm", "property": "refractive index and optical absorption", "method": {"name": "r²SCAN by independent particles, moved to HSE06's gap, without excitons, local fields, phonons or spin–orbit coupling", "program": "dft", "known_error": "We have no test on magnets, and in our tests on 54 other crystals with direct gaps over 1.2 eV, it missed the refractive index measured below the gap by 3% on average."}, "notes": ["Spin–orbit coupling, which is left out, splits a partly filled f shell, and may change the gap and this spectrum markedly.", "The onsets share the error of HSE06's gap. We have no test on such magnets, and in our tests on four magnetic dioxides of actinides HSE06 missed the measured gap by 0.3 eV on average.", "The remaining notes are on the crystal's structure and ground state.", "A partly filled 5f shell has several states in r²SCAN, and a calculation can end in one that is up to 0.1 eV per atom above the lowest, with another gap and another ranking of the magnetic orders.", "r²SCAN puts the filled 5f levels of plutonium too high and the empty ones too low, so the real gap may be much wider than r²SCAN's, as it was by 1.5 to 2 eV in our tests of three dioxides.", "r²SCAN can choose the wrong magnetic order, or give one to a crystal that really has none."], "caution": "Some of these results are doubtful; see the notes after them.", "values": {"refractive_index_at_long_wavelengths": 2.05, "electronic_permittivity": 4.22, "refractive_index_at_589_nm": 2.13, "refractive_index_at_589_nm_by_polarisation": {"across c": 2.13, "along c": 2.14}, "birefringence_at_long_wavelengths": 0.034, "birefringence_at_589_nm": 0.03, "abbe_number": null, "onset_of_direct_absorption_at_1_per_μm_eV": 3.14, "onset_above_band_gap_eV": 0.49, "onset_of_direct_absorption_at_10_per_μm_eV": 3.7, "direct_absorption_at_589_nm_per_μm": 0, "efficiency_of_an_ideal_solar_cell_0.5_μm_thick_by_direct_absorption_percent": 4.1}, "structure": {"cell": {"a": 4.338, "c": 19.744}, "sites": [["Na", "4d", 0, 0.5, 0.25], ["Ba", "2a", 0, 0, 0], ["Pu", "4e", 0, 0, 0.3908], ["O", "2b", 0, 0, 0.5], ["O", "4e", 0, 0, 0.2898], ["O", "8g", 0, 0.5, 0.0997]], "relaxed_in": "r²SCAN", "starting_structure": "a calculated one from the Alexandria database"}, "ground_state": {"method": "r²SCAN", "program": "dft", "energy_above_hull_meV_per_atom": 53, "magnetic_order": "antiferromagnetic"}, "notes_on_the_results": {"notes": ["Every transition is moved up by 1.71 eV, which makes the least direct gap 2.73 eV, as in HSE06. The band gap in HSE06 is 2.66 eV, and without phonons nothing is absorbed between the two.", "The transition across r²SCAN's least direct gap is forbidden or nearly so: its Kane energy 2|p|²/m is under 0.01 eV. No transition at that point up to 3.0 eV higher has a mean Kane energy of 1 eV.", "Direct absorption that is under 1 per μm, but can still matter in a thick piece, begins at the least direct gap of 2.73 eV.", "Some polarisation reaches 1 per μm at 2.76 eV, and at 3.34 eV all of them do, a spread of 0.58 eV. By axis, it is first reached at 3.13 eV across c and 3.34 eV along c. In between, the strongest absorption falls back to 0.63 per μm, at 3.00 eV.", "Up to 10 eV, the mean ε₂, smoothed by 0.1 eV, has peaks of 1.2 at 3.7 eV, 3.7 at 5.3 eV, 4.7 at 6.4 eV and 5.4 at 7.9 eV.", "The mean index rises by 0.0689 from 656 to 486 nm, for an Abbe number of 16.4, which doesn't count, since the crystal absorbs at or near those wavelengths.", "Sunlight (AM1.5G) offers 4.4 mA/cm² above the band gap of 2.66 eV, of which a film 500 nm thick on a mirror, with no reflection at its front, absorbs 1.9 by direct transitions. With only the radiative loss of a perfect absorber with that gap, a film's efficiency would be 4.1%. That is as uncertain as the absorption near the edge.", "The shift exceeds the gap that it corrects, so the strength of the absorption near the edge is uncertain. Where that absorption is strong, the index is uncertain too, even at long wavelengths. In a magnet one shift for all transitions is crude, and those within an ion's own shell, which colour many such crystals, are missing. Its magnetic order, with its orbitals, has less symmetry than the given structure, and so adds to any difference between polarisations. Domains, or warmth, would average that part out. With Pu, spin–orbit coupling could lower the edge by anything from almost nothing to about 1.2 eV, and no value from this spectrum is corrected for that. If p, d or f levels of Pu form a band edge, spin–orbit coupling mixes them, which can brighten a weak or forbidden transition, though not one that parity forbids, and can shrink the spread between polarisations. r²SCAN misplaces the f levels of Pu, so the transitions from or to them are unreliable.", "The order of its spins splits polarisations that the given structure makes alike, so the spread of the onsets is unsure, and the birefringence may owe something to that order.", "The remaining notes are on the crystal's structure and ground state.", "The ground state's moments on plutonium are the spins alone, without the orbital moments that spin–orbit coupling brings. The real moments on plutonium, and their order, may be quite different, or they may vanish.", "In its magnetic order, a distortion shifts atoms by up to 0.03 Å, which is averaged out in the structure that is given."]}, "run_times": {"this_property": ["HSE06 single point with band energies, 2 runs (24 atoms, 25 k-points, bands at 6 k-points, spin-polarised): 21 to 36 min each on 16 vCPUs (Intel Xeon).", "PBEsol+U single point, 2 runs (24 atoms, 10 k-points, spin-polarised): 10 to 16 s each on 4 vCPUs (AMD EPYC).", "PBEsol+U search for the lowest filling of the orbitals (24 atoms, 10 k-points, spin-polarised, light settings): 76 s on 4 vCPUs (AMD EPYC).", "r²SCAN single point with independent-particle optics, 2 runs (24 atoms, 120 k-points, spin-polarised): 6.2 min (1 k-point for the optics, 90 empty bands) and 54 min (135 empty bands, k·p interpolation between the k-points) on 16 vCPUs (Intel Xeon).", "Together these used 31 vCPU-hours."]}}